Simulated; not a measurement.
{"series": "Rh(acac)(cod)* + O* → Rh(cyclo[CH2CH2CHCHCH2CHCHCH])(acac)* + OH* (acac is acetylacetonate, C5H7O2) (cod is 1,5-cyclooctadiene, C8H12) on Rh(211)", "what_changes": "the layer that covers the face", "about": "These values are gathered from the members' own records, and the series may have further members that aren't given here. A pair of members is compared in the methods that have both. The methods disagree on it if two put it in opposite orders, each by more than any stated margin, and it's otherwise too close to tell if one is within that margin. Signs are counted likewise. A percentage is null where the mean size is within the margin. Agreement between methods doesn't show that they're right.", "quantities": [{"quantity": "the top above the reactants, in eV", "methods_and_checks": ["Plane-wave PAW DFT. rev-vdW-DF2 made the structures and vibrations, from starts that learned potentials proposed, and r²SCAN+rVV10, optB88-vdW and RPBE are single points on those structures. optB88-vdW is close kin to rev-vdW-DF2, so their agreement shows little. RPBE has no dispersion, so it binds large fragments too weakly, to the slab and to each other. A star marks what is adsorbed. Energies are electronic, with no zero-point energy unless they say so. PET-MAD ran with D3 dispersion. A covered cell keeps its whole layer, and no barrier to getting through that is counted. Against 15 barriers of small molecules on Ru, Rh, Ir and NiAl, derived from measurements (three are those of functionals that match molecular beams, one of them RPBE), the mean absolute error was 0.41 eV (46% of the mean size) in rev-vdW-DF2, 0.50 (55%) in r²SCAN+rVV10, 0.35 (39%) in optB88-vdW and 0.16 (18%) in RPBE. On average rev-vdW-DF2 put the 7 from the gas 0.56 eV (77%) too low, the 5 splittings on the surface 0.29 eV (31%) too low and the 3 recombinations 0.28 eV (22%) too high. In rev-vdW-DF2, 29 differences between them of over 0.2 eV (0.87 on average) were 58% off, and 86% had the right sign. So rev-vdW-DF2 missed our pass mark (0.2 eV and 25%, with differences under 50% off and 85% right in sign). RPBE met it. Trends between faces are barely tested. No measured case had a halogen, a precursor or a large ligand, or was on Mo or a silicide. That check is of clean faces. Among spectators only two values were checked, water's binding among O on Ru and CO's barrier to burning among O on Rh (with 0.44 of a layer, against the measured 0.5), and the mean absolute error was 0.18 eV (20% of the mean size) in rev-vdW-DF2, 0.33 (37%) in r²SCAN+rVV10, 0.18 (21%) in optB88-vdW and 0.27 (30%) in RPBE. These are too few for a pass."], "members": [{"member": "none", "rev-vdW-DF2": 1.58, "r²SCAN+rVV10": 1.67, "optB88-vdW": 1.53, "RPBE": 1.79}, {"member": "O*, 14 in the cell, or 7.9 a nm²", "note": "Its own record lists doubts. ", "rev-vdW-DF2": 1.78, "r²SCAN+rVV10": 1.97, "optB88-vdW": 1.92, "RPBE": 1.88}], "agreement": {"margin": 0.05, "all methods but RPBE": {"on_each_member's_sign": {"agree": 2, "disagree": 0}, "on_each_pair's_order": {"agree": 1, "disagree": 0}}, "all methods": {"on_each_member's_sign": {"agree": 2, "disagree": 0}, "on_each_pair's_order": {"agree": 1, "disagree": 0}}, "r²SCAN+rVV10 against rev-vdW-DF2": {"on_each_member's_sign": {"agree": 2, "disagree": 0}, "on_each_pair's_order": {"agree": 1, "disagree": 0}, "mean_difference": 0.14, "mean_absolute_difference_as_percent_of_the_mean_size": 8.3, "mean_absolute_difference_in_changes_between_members_as_percent_of_their_mean_size": 50.0}, "optB88-vdW against rev-vdW-DF2": {"on_each_member's_sign": {"agree": 2, "disagree": 0}, "on_each_pair's_order": {"agree": 1, "disagree": 0}, "mean_difference": 0.045, "mean_absolute_difference_as_percent_of_the_mean_size": 5.7, "mean_absolute_difference_in_changes_between_members_as_percent_of_their_mean_size": 95.0}, "RPBE against rev-vdW-DF2": {"on_each_member's_sign": {"agree": 2, "disagree": 0}, "on_each_pair's_order": {"agree": 1, "disagree": 0}, "mean_difference": 0.155, "mean_absolute_difference_as_percent_of_the_mean_size": 9.2, "mean_absolute_difference_in_changes_between_members_as_percent_of_their_mean_size": 55.0}}}]}